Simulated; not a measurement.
{"formula": "YRh4Ga3", "space_group": "R-3m", "property": "orbital make-up of the electronic states", "method": {"name": "r²SCAN, with Löwdin's projections of the states", "program": "our DFT code", "known_error": "In our tests on 61 crystals, our DFT code and VASP agreed within 0.05 eV on a centre and 1 point on a share nine times in ten, but another choice of orbitals often changes a share by 10 to 60% of itself, and typically moves a centre by 0.1 eV, or by 0.3 for an early metal's d and 0.7 for a metal's p."}, "notes": ["Our DFT code projects the states on free atoms' orbitals, made orthogonal by Löwdin's method, and our own script averages over energy, so counts and shares are approximate.", "A shell's centre is the mean energy of the middle 80% of its filled states, over all its element's atoms, and its marks are the means around their 10% and 90% points. Its count includes its share of the bonds, so a formally empty shell has one too.", "Energies are from the Fermi level, and states are counted down to −12 eV, or −17 for Y 4d, Ga 4s and Ga 4p. A shell may have gaps between its marks, so its centre is a mean and needn't be a level. Weight in a distant band can pull a mark far out, and the centre too.", "Densities of states are of both spins, and are converged to about 5%, except beside narrow peaks and in dips. Those at the Fermi level are averaged over about 0.1 eV, so beside a steep edge they take in its tail.", "The rest of the states lies in shells that aren't named, such as most elements' outer s, or in no orbital, as between the atoms. Most metals' empty p shells aren't projected on, so their neighbours' counts and shares take in part of that weight.", "The d shell of Y is wide enough to take in part of the neighbours' states, so its weight in the filled states and at the Fermi level can be too high."], "values": {"filled_shells": {"Y 4d": {"electrons_per_atom": 2.1, "centre_eV": -3.3, "lower_mark_eV": -6.6, "upper_mark_eV": -1.0}, "Rh 4d": {"electrons_per_atom": 8.4, "centre_eV": -2.81, "lower_mark_eV": -4.8, "upper_mark_eV": -1.3}, "Ga 4s": {"electrons_per_atom": 1.0, "centre_eV": -7.62, "lower_mark_eV": -9.4, "upper_mark_eV": -3.7}, "Ga 4p": {"electrons_per_atom": 2.1, "centre_eV": -4.0, "lower_mark_eV": -7.4, "upper_mark_eV": -1.2}}, "states_at_the_fermi_level_per_eV_per_atom": 0.24, "mean_states_per_eV_per_atom_in_ranges_from_the_fermi_level": {"−1.5 to 0 eV": 0.49, "−0.3 to 0 eV": 0.21, "0 to 0.3 eV": 0.26, "0 to 1.5 eV": 0.44}, "shares_at_the_fermi_level_percent": {"Rh 4d": 53, "Ga 4p": 27, "Y 4d": 11, "Ga 4s": 2, "the rest": 7}, "states_at_the_fermi_level_per_eV_per_atom_of_its_element": {"Y 4d": 0.21, "Rh 4d": 0.25, "Ga 4s": 0.014, "Ga 4p": 0.17}}, "structure": {"cell": {"a": 4.352, "c": 22.068}, "sites": [["Y", "3a", 0, 0, 0], ["Rh", "6c", 0, 0, 0.1303], ["Rh", "6c", 0, 0, 0.3886], ["Ga", "3b", 0, 0, 0.5], ["Ga", "6c", 0, 0, 0.2479]], "relaxed_in": "r²SCAN", "starting_structure": "a calculated one from the Alexandria database"}, "ground_state": {"method": "r²SCAN", "program": "our DFT code", "energy_above_hull_meV_per_atom": 23, "magnetic_order": "none"}, "notes_on_the_results": {"notes": ["Within 1.5 eV of the Fermi level the density of states, per eV and atom and averaged over about 0.1 eV, is highest (1.27) at −1.45 eV. Within 1.5 eV of the Fermi level it is lowest (0.19) at −0.30 eV."]}, "run_times": {"this_property": ["Our DFT code, r²SCAN single point with density of states (8 atoms, 10×10×10 k-mesh, 18×18×18 k-mesh for the density of states): 26 s on 16 vCPUs (AMD EPYC)."]}}